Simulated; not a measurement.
{"formula": "CaCuAs", "space_group": "P6_3/mmc", "property": "point defect", "of": {"defect": "Cu vacancy"}, "method": {"name": "r²SCAN supercell at one k-point, searched from several starting structures in PBEsol, corrected for its size, and set against HSE06's band edges", "program": "VASP 6.6.1, with our DFT code for the band edges and the permittivity, and pydefect 0.10.1 for the correction"}, "notes": ["Charges from +1 to −1 were calculated, in a supercell of 48 atoms whose images lie 10.7 Å apart. There, at one mean-value k-point, away from Γ, VASP relaxed six defect structures with PBEsol, and then, with r²SCAN, the best at each charge that the defect held. A relaxation stops, often at its first step in the second functional, once it is predicted to gain under 4 meV more in the first or 8 meV in the second, and that gain is counted. One that runs out of steps may have up to 50 meV left. The size correction (after Kumagai and Oba) uses a static permittivity of 20 to 22 by axis."], "caution": "Some of these results are doubtful; see the notes after them.", "structure": {"cell": {"a": 4.158, "c": 7.945}, "sites": [["Ca", "2a", 0, 0, 0], ["Cu", "2c", "1/3", "2/3", 0.25], ["As", "2d", "1/3", "2/3", 0.75]], "relaxed_in": "r²SCAN", "starting_structure": "a calculated one from the Materials Project"}, "values": {"host_band_gap_eV": 0.52, "stable_charges": [0, -1], "transition_levels": [{"charges": "0/-1", "above_valence_band_eV": 0.01, "below_conduction_band_eV": 0.51, "kind": "shallow acceptor"}], "formation_energy_with_fermi_level_at_valence_band_top_eV": {"0": -0.26, "-1": -0.25}, "formation_energy_with_fermi_level_in_mid_gap_eV": -0.51, "growth_for_these_energies": {"favours_the_defect": "most", "chemical_potentials_from_elements_at_0_K_eV": {"Cu": -0.26}, "in_equilibrium_with": ["solid CaAs from the Materials Project"]}, "opposite_growth": {"chemical_potentials_from_elements_at_0_K_eV": {"Cu": 0.0}, "in_equilibrium_with": ["elemental Cu"], "adds_to_formation_energy_eV": 0.26}}, "ground_state": {"method": "r²SCAN", "program": "our DFT code", "energy_above_hull_meV_per_atom": 0, "magnetic_order": "none"}, "notes_on_the_results": {"notes": ["Its formation energy is below zero at every Fermi level, so either the crystal takes up this defect in bulk, or a competing phase that would limit it isn't listed.", "Aligned by the mean electrostatic potential, HSE06's valence-band top lies 0.27 eV below r²SCAN's, and its conduction-band bottom 0.12 eV above r²SCAN's, whose gap is 0.13 eV with the supercell's settings. Unless it is said below, a deep level stays put while those edges move, so its depth changes by that edge's shift.", "The level (0/−1) is shallow: no deeper state of its hole was found by a search that began in PBEsol, and a hydrogen-like model with a calculated band mass of 0.2 free-electron masses binds it by under 0.01 eV.", "At a charge of −1, its 3 nearest As (at first 2.40 Å away) move by under 0.05 Å on average.", "With so narrow a gap in r²SCAN the bands are far from parabolic, so the band mass is rough, and so is a shallow level's depth.", "The remaining notes are on the crystal's structure and ground state.", "In r²SCAN, a gap as narrow as this crystal's is often half the real one, or less."], "on_the_method": {"known_error": "This sort of defect wasn't checked systematically, but donors' levels deeper than 0.1 eV were 0.4 eV from measured ones on average, and anion vacancies' 0.6 eV; formation energies were 0.5 eV off for Schottky and Frenkel pairs, nearly all in halides, and a like calculation of neutral oxygen vacancies was 0.8 eV off."}}, "run_times": {"this_property": ["Our DFT code, r²SCAN single point (6 atoms, 108 k-points): 4 s on 4 vCPUs (AMD EPYC).", "Our DFT code, HSE06 single point with band energies (6 atoms, 196 k-points, bands at 2 k-points): 40 s on 16 vCPUs (AMD EPYC).", "Our DFT code, r²SCAN single point with band energies (6 atoms, 196 k-points, bands at 4 k-points): 6 s on 4 vCPUs (AMD EPYC).", "Our DFT code, r²SCAN DFPT Γ-point phonons, permittivity and Born charges with their ground state (6 atoms, 256 k-points, further k-points of its own for the field's response): 41 s on 16 vCPUs (AMD EPYC).", "pydefect, finite-size charge corrections, 5 runs: 2 to 3 s each on 4 vCPUs (AMD EPYC), summing to 14 s.", "Its runs, timed or not, include those on the perfect crystal, and any on an element, but not those behind its hull of competing phases."]}}